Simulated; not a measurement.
{"formula": "K4MgBr6", "space_group": "R-3c", "property": "refractive index and optical absorption", "method": {"name": "r²SCAN+rVV10 by independent particles, moved to HSE06's gap, without excitons, local fields, phonons or spin–orbit coupling", "program": "dft", "known_error": "In our tests on 54 crystals with direct gaps over 1.2 eV, it missed the refractive index measured below the gap by 3% on average, while Abbe numbers were about a quarter too high, and absorption near the edge was often only half the measured."}, "notes": ["The onsets rest on HSE06's gap, which is too narrow in such halides, and leave out excitons, which lower a real edge and so take back part of that error. In our tests on five, that gap lay from 1.5 eV under the measured edge of absorption to 0.3 above it.", "The remaining notes are on the crystal's structure and ground state.", "The gap of a halide in r²SCAN+rVV10 is typically 25 to 35% too narrow, by our tests."], "caution": "Some of these results are doubtful; see the notes after them.", "values": {"refractive_index_at_long_wavelengths": 1.69, "electronic_permittivity": 2.85, "refractive_index_at_589_nm": 1.71, "refractive_index_at_589_nm_by_polarisation": {"across c": 1.71, "along c": 1.72}, "birefringence_at_long_wavelengths": 0.004, "birefringence_at_589_nm": 0.004, "abbe_number": 37, "onset_of_direct_absorption_at_1_per_μm_eV": 5.46, "onset_above_band_gap_eV": 0.07, "onset_of_direct_absorption_at_10_per_μm_eV": 6.22, "direct_absorption_at_589_nm_per_μm": 0, "efficiency_of_an_ideal_solar_cell_0.5_μm_thick_by_direct_absorption_percent": 0.0}, "structure": {"cell": {"a": 12.495, "c": 15.454}, "sites": [["K", "6a", 0, 0, 0.25], ["K", "18e", 0.3777, 0, 0.25], ["Mg", "6b", 0, 0, 0], ["Br", "36f", 0.032, 0.1904, 0.3992]], "relaxed_in": "r²SCAN+rVV10", "starting_structure": "a calculated one from the Alexandria database"}, "ground_state": {"method": "r²SCAN+rVV10", "program": "dft", "energy_above_hull_meV_per_atom": 0, "magnetic_order": "none"}, "notes_on_the_results": {"notes": ["Every transition is moved up by 0.58 eV, which makes the least direct gap 5.44 eV, as in HSE06. The band gap in HSE06 is 5.39 eV, and without phonons nothing is absorbed between the two.", "The transition across r²SCAN+rVV10's least direct gap, at Γ, is allowed: its Kane energy 2|p|²/m is 5.38 eV, as a mean over polarisations (8.1 across c and 0.00 along c). That is summed over the 4 transitions within about 0.03 eV of the lowest. Another strong transition lies only 0.10 eV higher, and isn't counted.", "Some polarisation reaches 1 per μm at 5.44 eV, and at 5.56 eV all of them do, a spread of 0.12 eV. By axis, it is first reached at 5.44 eV across c and 5.56 eV along c.", "Up to 12 eV, the mean ε₂, smoothed by 0.1 eV, has a peak of 5.4 at 8.9 eV.", "Spin–orbit coupling, which is left out, narrows the least direct gap by 0.18 eV, and may move the onsets by as much."]}, "run_times": {"this_property": ["HSE06 single point with band energies (22 atoms, 3×3×3 k-mesh, bands at 4 k-points): 35 s on 32 vCPUs (AMD EPYC).", "r²SCAN+rVV10 single point with independent-particle optics (22 atoms, 32 k-points, 209 bands, k·p interpolation between the k-points): 69 s on 4 vCPUs (Intel Xeon).", "r²SCAN+rVV10 single point with independent-particle optics (22 atoms, 32 k-points, 1 k-point for the optics, 66 empty bands): 48 s on 4 vCPUs (Intel Xeon).", "Together these used 26 vCPU-minutes."]}}